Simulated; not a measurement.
{"formula": "Ca(SCN)2", "space_group": "C2/c", "property": "point defect", "of": {"defect": "interstitial Ca"}, "method": {"name": "r²SCAN supercell at one k-point, searched from several starting structures in PBEsol, corrected for its size, and set against HSE06's band edges", "program": "VASP 6.6.1, with our DFT code for the band edges and the permittivity, and pydefect 0.10.1 for the correction"}, "notes": ["Charges from +2 to −4 were calculated, in a supercell of 56 atoms whose images lie 10.1 Å apart. There, at one mean-value k-point, away from Γ, VASP relaxed 17 defect structures with PBEsol, and then, with r²SCAN, the best at each charge that the defect held. A relaxation stops, often at its first step in the second functional, once it is predicted to gain under 4 meV more in the first or 8 meV in the second, and that gain is counted. One that runs out of steps may have up to 50 meV left. The size correction (after Kumagai and Oba) uses a static permittivity of 5.7 to 8.6 by axis.", "Only its likeliest places were calculated, so a lower one may have been missed. Only the nearest neighbours are listed, so longer bonds may be left out. HSE06 often makes so wide a gap too narrow, by a few tenths of an eV or, in the widest, by over 2 eV, so levels may lie further from one edge or both than is given, and one just inside the true gap may be missed. The edges' error also passes into the formation energies of charged states, and of those with a shallow or localised carrier.", "The remaining notes are on the crystal's structure and ground state.", "The gap in r²SCAN is typically 20 to 30% too narrow, by our tests."], "caution": "Some of these results are doubtful; see the notes after them.", "values": {"host_band_gap_eV": 4.6, "stable_charges": [2, 0], "further_charges_may_be_stable": true, "transition_levels": [{"charges": "+2/0", "above_valence_band_eV": 2.46, "below_conduction_band_eV": 2.14}], "formation_energy_with_fermi_level_at_valence_band_top_eV": {"+2": -0.68, "+1": 2.17, "0": 4.24}, "formation_energy_with_fermi_level_in_mid_gap_eV": 3.92, "growth_for_these_energies": {"chemical_potentials_from_elements_at_0_K_eV": {"Ca": -4.92}, "in_equilibrium_with": ["the phases into which the crystal would decompose, in its place", "elemental S", "solid CaS from the Materials Project"]}, "capture_of_a_carrier": {"charge_before": 1, "captures": "electron", "zero_phonon_line_eV": 2.52, "relaxation_energy_eV": 1.98, "mean_phonon_energy_meV": 41, "huang_rhys_factor": 48.0, "classical_barrier_to_nonradiative_capture_eV": 0.04, "emission_peak_if_radiative_eV": null, "emission_width_at_300_K_eV": null}}, "structure": {"cell": {"a": 9.754, "b": 6.404, "c": 7.761, "beta": 90.29}, "sites": [["Ca", "4e", 0, 0.0883, 0.25], ["C", "8f", 0.1162, 0.3599, 0.8979], ["N", "8f", 0.0566, 0.2128, 0.95], ["S", "8f", 0.2006, 0.4426, 0.3233]], "relaxed_in": "r²SCAN", "starting_structure": "a measured one from the Crystallography Open Database"}, "ground_state": {"method": "r²SCAN", "program": "our DFT code", "energy_above_hull_meV_per_atom": 193, "magnetic_order": "none"}, "notes_on_the_results": {"notes": ["Aligned by the mean electrostatic potential, HSE06's valence-band top lies 0.38 eV below r²SCAN's, and its conduction-band bottom 0.37 eV above r²SCAN's, whose gap is 3.84 eV with the supercell's settings. Unless it is said below, a deep level stays put while those edges move, so its depth changes by that edge's shift.", "The level (+2/0) takes more than one electron at once (negative U), and there the charge +1 lies 0.39 eV higher.", "At a charge of +2, it has 3 N at 2.53 to 2.67 Å, 4 S at 2.72 to 3.14 Å and 1 C at 3.00 Å, and 2 S atoms have moved 0.7 to 0.9 Å away from it. At a charge of 0, it has 1 C at 2.41 Å, 3 S at 2.47 to 2.86 Å and 2 N at 2.57 Å, and one C atom has moved 0.9 Å off its site. At a charge of −2, it has 2 N at 2.39 to 2.74 Å, 1 C at 2.46 Å and 3 S at 2.55 to 2.95 Å, and one Ca atom has moved 1.6 Å off its site. At a charge of −3, with one unpaired electron and 81% of the atoms' spin on one C, one N and one S, it has 2 N at 2.34 to 2.44 Å, 3 C at 2.48 to 2.83 Å and 4 S at 2.65 to 3.19 Å, and 2 C atoms have moved 1.1 to 1.2 Å off their sites. At a charge of −4, it has 2 N at 2.36 Å, 2 C at 2.53 to 2.76 Å and 4 S at 2.63 to 3.20 Å, and 2 C atoms have moved 1.1 to 1.2 Å off their sites.", "By these energies the crystal can't form from N₂ at 1000 K and 1 bar (−1.03 eV for N), so, of the growths that its competing phases allow, the one that needs the least of that gas is taken, whether or not it is the best. These energies put the crystal 188 meV per atom above its competing phases of other formulas, so it is taken as level with them, which narrows the chemical potentials' range or fixes them. From its element at 0 K, whatever else that would form, it costs 4.92 eV less.", "At a charge of +1 the defect can capture an electron from the conduction-band bottom, which frees 2.52 eV. The atoms then move, by 9.2 amu^½ Å in mass-weighted distance, and give 1.98 eV to phonons, so the emission peaks at 0.55 eV. Of that relaxation, 0.26 eV is the correction for the cell's size, mostly for the ions' polarisation beyond it. The motion and its forces are only those within the cell. By the forces that set off that motion, the phonons' mean energy is 41 meV, and so the Huang–Rhys factor is 48. That makes the band 0.67 eV wide at half its height in the cold, and 0.83 eV at 300 K. The two states' parabolas cross 0.04 eV up, which is the classical barrier to capture without light. Any error in HSE06's gap passes into these energies. This capture is at the level (+1/0), 2.07 eV above the valence-band top and 2.52 eV below the conduction-band bottom. That isn't among the levels above, since the state at a charge of +1 misses being stable by 0.39 eV where it comes nearest. In that state, with one unpaired electron and 79% of the atoms' spin on one N, one C and one S, it has 4 C at 2.51 to 3.47 Å, 3 N at 2.60 to 2.78 Å, 3 S at 2.60 to 2.91 Å and 1 Ca at 3.50 Å, and one S atom has moved 0.9 Å away from it. Stiff modes rule the phonons' mean energy, so the Huang–Rhys factor is a lower bound. By these energies so much of what the capture frees goes to phonons that it would hardly give light, so its peak and width are only for information. The electron is taken from its band's edge, though by this method it first traps itself in this crystal, by 0.67 eV, which would lower the zero-phonon line by as much. In our tests in GaN, this method's emission peaks were 0.15 to 0.9 eV too low.", "At a charge of −4 at least one starting structure didn't settle, or rearranged the whole cell, and is left out. At a charge of −2 or −3 or −4 the defect has more electrons than its kind usually holds. The extra electrons may be trapped on the host's atoms beside it, and no run shows whether they would be lower if trapped far away.", "A charge more negative than 0 would be unusual for this defect, and isn't counted. Whether a charge more negative than 0 is stable isn't known, since that turns on an energy that this method can't give.", "These numbers aren't settled, and are only for information. With the Fermi level at the valence-band top, the formation energy came out at 8.14 eV at a charge of −1, 10.89 eV at −2, 15.37 eV at −3 and 19.86 eV at −4. Counted from the valence-band top, the runs put the level (0/−2) at 3.33 eV, the level (−2/−3) at 4.48 eV and the level (−3/−4) at 4.49 eV.", "With the Fermi level less than 0.34 eV above the valence-band top its energy is below zero, so it would form until it had pushed the Fermi level back. No growth is in equilibrium with so unstable a crystal. Its own atoms' chemical potentials are on average 0.19 eV higher than those that are used, and one element's may be many times that, which would shift the formation energies, but not the levels."], "on_the_method": {"known_error": "This sort of defect wasn't checked systematically, but donors' levels deeper than 0.1 eV were 0.4 eV from measured ones on average, and anion vacancies' 0.6 eV; formation energies were 0.5 eV off for Schottky and Frenkel pairs, nearly all in halides, and a like calculation of neutral oxygen vacancies was 0.8 eV off."}}, "run_times": {"this_property": ["Our DFT code, r²SCAN single point (14 atoms, 48 k-points): 9 s on 4 vCPUs (Intel Xeon Platinum 8488C).", "Our DFT code, HSE06 single point with band energies (14 atoms, 24 k-points, bands at 7 k-points): 73 s on 16 vCPUs (AMD EPYC).", "Our DFT code, r²SCAN single point with band energies (14 atoms, 75 k-points, bands at 4 k-points): 12 s on 4 vCPUs (AMD EPYC).", "Our DFT code, r²SCAN DFPT Γ-point phonons, permittivity and Born charges with their ground state (14 atoms, 48 k-points, further k-points of its own for the field's response): 26 s on 16 vCPUs (AMD EPYC).", "pydefect, finite-size charge corrections, 22 runs: 2 to 4 s each on 4 vCPUs, summing to 56 s.", "Its runs, timed or not, include those on the perfect crystal, and any on an element, but not those behind its hull of competing phases."]}}